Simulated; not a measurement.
{"formula": "In5IBr4", "space_group": "C2/m", "property": "band gap", "method": {"name": "HSE06, without phonons or spin–orbit coupling, but for the values that name the coupling", "program": "dft", "known_error": "In our tests on 31 oxides and halides of Zn, Cd, Ga, In, Ge, Sn or Sb, HSE06's gap was nearly always narrower than the measured one, by 0.55 eV on average."}, "notes": ["The change that spin–orbit coupling makes to the gap is from HSE06 made self-consistent with it.", "Coordinates of k are in the reciprocal axes of the conventional cell."], "caution": "The crystal's structure or ground state is in some doubt; see the notes after the results.", "structure": {"cell": {"a": 14.359, "b": 4.424, "c": 11.64, "beta": 115.21}, "sites": [["In", "2a", 0, 0, 0], ["In", "4i", 0.2097, 0, 0.8725], ["In", "4i", 0.3569, 0, 0.5655], ["I", "2c", 0, 0, 0.5], ["Br", "4i", 0.2203, 0, 0.2512], ["Br", "4i", 0.4651, 0, 0.1795]], "relaxed_in": "r²SCAN+rVV10", "starting_structure": "a calculated one from the Alexandria database"}, "values": {"band_gap_eV": 1.26, "gap_type": "indirect, but nearly direct", "valence_top_at": "zone-boundary point k = (0, 0, 0.5)", "conduction_bottom_at": "zone-boundary point k = (0.5, 0.5, 0)", "least_direct_gap_eV": 1.27, "least_direct_gap_at": "zone-boundary point k = (0, 0, 0.5)", "band_gap_with_spin_orbit_eV": 1.21, "least_direct_gap_with_spin_orbit_eV": 1.22}, "ground_state": {"method": "r²SCAN+rVV10", "program": "dft", "energy_above_hull_meV_per_atom": 63, "band_gap_eV": 1.02, "band_gap_with_spin_orbit_eV": 0.97, "magnetic_order": "none"}, "notes_on_the_results": {"notes": ["The remaining notes are on the crystal's structure and ground state.", "The crystal's relaxation moved far from the starting structure."]}, "run_times": {"this_property": ["HSE06 single point with band energies, 2 runs (10 atoms): 23 s (16 k-points, bands at 2 k-points) and 44 s (54 k-points, bands at 3 k-points) on 16 vCPUs (Intel Xeon).", "HSE06+SOC single point with band energies (10 atoms, 16 k-points, bands at 2 k-points): 1.7 min on 16 vCPUs (Intel Xeon).", "Together these used 46 vCPU-minutes."]}}